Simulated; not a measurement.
{"material": "amorphous Si₉₅Al₅ oxynitride with 95% N", "nominal_atomic_percent": {"Al": 2.14, "N": 54.38, "O": 2.86, "Si": 40.62}, "how_its_cells_were_made": "The learned potential PET-MAD-S 1.6 cooled 6 melts of about 102 atoms (starting temperature 3400 to 4400 K) at 75 to 97 K/ps, with its pressure corrected to DFT's, to 45% of their starting temperature, and then to 300 K in a few ps. VASP, in r²SCAN+rVV10 without spin, then relaxed each glass's atoms and volume at 0 K. Springs kept the hot anions from pairing. So fast a quench leaves more disorder than a real glass has, and the composition may really crystallise or unmix.", "cell": "Number 1 of 6. One cell's values scatter about the glass's.", "atoms_in_the_cell": {"Al": 2, "N": 56, "O": 3, "Si": 42}, "structure": {"method": "A learned potential's quench, last relaxed in r²SCAN+rVV10 by our DFT code.", "cubic_cell_side_angstrom": 10.351, "positions_angstrom": {"Al": [[1.97, 2.64, 7.1], [6.47, 5.73, 7.9]], "N": [[5.09, 0.11, 3.7], [5.21, 4.75, 2.15], [0.99, 7.95, 6.65], [3.83, 8.05, 4.83], [3.0, 6.08, 2.78], [0.12, 5.95, 8.43], [7.99, 4.51, 1.82], [6.54, 2.61, 3.16], [3.66, 2.02, 6.9], [9.81, 4.76, 3.99], [5.32, 1.06, 8.76], [4.25, 4.26, 5.19], [2.67, 9.08, 2.86], [5.56, 0.55, 1.36], [5.11, 6.47, 6.72], [10.16, 9.69, 1.99], [7.64, 9.44, 2.28], [9.11, 8.36, 0.06], [1.37, 1.1, 3.26], [1.18, 2.78, 5.45], [2.05, 2.41, 0.94], [1.88, 4.02, 3.1], [7.19, 2.64, 10.06], [6.7, 8.2, 4.99], [6.81, 7.58, 0.37], [1.87, 5.38, 5.79], [9.38, 8.93, 4.63], [8.75, 2.08, 7.89], [8.1, 0.57, 4.29], [9.34, 3.98, 9.9], [4.29, 6.37, 0.14], [10.14, 9.89, 8.56], [8.05, 4.9, 7.14], [6.93, 9.7, 9.25], [7.81, 10.17, 6.83], [2.86, 5.85, 7.93], [0.14, 5.72, 1.37], [5.51, 7.87, 2.51], [3.88, 2.6, 2.97], [8.39, 7.0, 2.72], [2.77, 0.16, 5.37], [7.0, 5.42, 4.21], [1.6, 10.17, 0.33], [1.68, 2.55, 8.89], [6.52, 5.11, 9.77], [2.02, 4.99, 0.04], [5.07, 9.55, 6.81], [6.0, 3.42, 7.49], [9.4, 6.42, 5.84], [0.38, 0.42, 6.35], [7.73, 7.21, 8.07], [8.12, 3.21, 5.39], [4.39, 9.05, 10.27], [2.59, 9.88, 8.1], [9.81, 1.25, 0.08], [4.39, 3.54, 9.94]], "O": [[2.12, 7.73, 9.74], [1.08, 7.35, 4.02], [5.95, 1.79, 5.53]], "Si": [[3.87, 4.38, 3.37], [4.92, 2.89, 6.17], [3.66, 9.68, 4.18], [2.68, 7.51, 3.63], [7.28, 2.01, 4.55], [2.24, 2.4, 2.6], [1.33, 6.32, 7.19], [0.01, 7.69, 5.2], [2.93, 6.32, 9.55], [2.8, 9.24, 9.7], [9.0, 6.27, 7.51], [1.43, 10.02, 2.21], [1.02, 9.5, 7.41], [0.19, 5.17, 10.01], [5.58, 0.0, 10.12], [1.33, 1.09, 5.03], [5.14, 4.91, 0.41], [5.19, 8.0, 5.92], [8.82, 2.33, 9.58], [5.71, 2.7, 9.08], [3.66, 5.54, 6.33], [7.88, 9.47, 5.29], [7.7, 8.2, 9.4], [7.74, 4.23, 0.17], [8.1, 8.04, 1.41], [10.03, 9.8, 0.06], [8.45, 4.98, 5.21], [5.96, 9.58, 2.52], [7.76, 3.24, 7.04], [5.22, 1.59, 2.72], [6.68, 4.29, 2.89], [3.65, 0.25, 6.91], [1.01, 4.29, 4.65], [8.99, 9.9, 3.19], [6.35, 10.25, 7.75], [5.18, 7.68, 0.78], [1.13, 1.51, 10.18], [9.3, 0.53, 7.38], [6.86, 7.09, 3.62], [9.21, 5.49, 2.53], [1.73, 5.34, 1.9], [2.71, 3.35, 10.03]]}}, "density": {"method": "The volume that VASP's r²SCAN+rVV10 gave after the learned potential's quench.", "known_error": "It was 4% from the measured density (root mean square) in 45 oxide glasses and dense films.", "g_per_cm3": 3.09}, "thermal_conductivity": {"method": "Calculated by the harmonic theory of Allen and Feldman, in r²SCAN+rVV10 without spin, by our plane-wave PAW DFT code. That relaxed the cell's atoms again at its volume, to 0.003 eV/Å, and found its force constants by perturbation theory, at 500 eV and Γ. They were interpolated to 4×4×4 wavevectors, with the long-ranged forces of the Born charges. A mode's diffusivity sums its couplings to the others by the heat flux, and we gave that sum's delta function a Gaussian's standard deviation of 1.8 meV, which is four spacings of the lower half of the modes. The modes have Bose–Einstein statistics, and the structure is frozen at every temperature. Anharmonicity, the long free paths of sound waves, any electrons' heat and a film's interfaces are left out.", "known_error": "It usually reads low, and it failed its check on films. For about 55 bulk oxide glasses at room temperature, it gave a median 0.8 of the measured value, and 0.65 to 1.1 for eight in ten. About a quarter of those were measured as diffusivities, which we multiplied by our own heat capacities. For 19 oxide and nitride films the median was 0.8 too, but that range was 0.5 to 1.6, and it predicted the changes between one laboratory's films no better than assuming none. In–Zn and In–Ga–Zn oxides read 0.45 to 0.75, and no oxide of Hf or Zr could be checked. Other temperatures are nearly unchecked, and the cold values can be much lower still, as Si₃N₄'s was at 100 K.", "cautions": ["Some of these results are doubtful; see the notes after them."], "at_300_k_w_per_m_k": 1.52, "along_x_y_and_z_at_300_k_w_per_m_k": [1.52, 1.46, 1.58], "by_temperature_w_per_m_k": {"100 K": 0.534, "150 K": 0.886, "200 K": 1.16, "250 K": 1.37, "300 K": 1.52, "400 K": 1.73, "500 K": 1.85, "600 K": 1.93}, "notes_on_the_results": {"cautions": ["In this cell, halving or doubling the Gaussian changes the value at 100 K by 18%."]}}, "dielectric_response": {"method": "Perturbation theory in r²SCAN+rVV10 by our DFT code, on a shifted 2×2×2 mesh, with the ions' part from the harmonic modes at Γ. One soft mode can dominate that part in a cell.", "known_error": "These weren't themselves checked against measurements. In 356 oxide cells both constants were a median 2% above those of a method in VASP, whose static constant erred by about 25% against measured oxides. That one was 1.6 to 1.8 times too high for five of nine films with much La or Zr, and only 0.4 to 0.6 of the four highest measured constants, those of Nb₂O₅, SrTa₂O₆, LaLuO₃ and a bismuth borate.", "electronic_dielectric_constant": 4.19, "static_dielectric_constant": 9.22, "mean_born_charges_e": {"Al": 2.92, "N": -2.47, "O": -2.11, "Si": 3.3}}, "run_times": ["r²SCAN+rVV10 relaxation, perturbation theory with a field and Allen–Feldman sums in our DFT code (103 atoms): 275 s on 16 vCPUs (AMD EPYC)."]}